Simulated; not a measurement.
{"formula": "Ba4GeN4", "space_group": "P-1", "property": "effective masses", "method": {"name": "r²SCAN without spin–orbit coupling or phonons, as the bare bands' conductivity masses, averaged over each edge's carriers at 300 K", "program": "The DFT code and BoltzTraP2 26.3.1", "known_error": "In our tests against HSE06 with spin–orbit coupling, r²SCAN's mean masses were 8% off for the electrons of 12 semiconductors and 13% off for the holes of nine, which were mostly too light."}, "notes": ["A carrier's mass is the harmonic mean over directions.", "The distance to the next band is the least at one k-point, among the states within 0.1 eV of the edge.", "Coordinates of k are in the reciprocal axes of the conventional cell.", "The remaining notes are on the crystal's structure and ground state.", "The gap in r²SCAN is typically 20 to 30% too narrow, by our tests."], "structure": {"cell": {"a": 6.911, "b": 6.92, "c": 9.091, "alpha": 83.85, "beta": 74.11, "gamma": 63.63}, "sites": [["Ba", "2i", 0.0199, 0.2275, 0.0572], ["Ba", "2i", 0.1118, 0.3318, 0.633], ["Ba", "2i", 0.2702, 0.7974, 0.5438], ["Ba", "2i", 0.4233, 0.7399, 0.1312], ["Ge", "2i", 0.3626, 0.2669, 0.2447], ["N", "2i", 0.1441, 0.1651, 0.3477], ["N", "2i", 0.2312, 0.4601, 0.0888], ["N", "2i", 0.3434, 0.9515, 0.835], ["N", "2i", 0.3446, 0.4717, 0.3812]], "relaxed_in": "r²SCAN", "starting_structure": "a calculated one from the Materials Project"}, "values": {"electron_mass_mₑ": 1.0, "electron_masses_by_direction_mₑ": {"at 28° from [1−11]": 0.86, "at 2° from [11−1]": 1.0, "at 19° from [011]": 1.4}, "electron_density_of_states_mass_mₑ": 1.5, "effective_density_of_conduction_states_at_300_K_per_cm3": 4.6e+19, "conduction_bottom_at": "zone-boundary point k = (0.5, 0.5, 0.5)", "distance_to_the_next_conduction_band_eV": 0.09, "hole_mass_mₑ": 2.8, "hole_masses_by_direction_mₑ": {"at 13° from b": 1.7, "at 8° from [101]": 2.9, "at 28° from [10−1]": 7.1}, "hole_density_of_states_mass_mₑ": 4.8, "effective_density_of_valence_states_at_300_K_per_cm3": 2.6e+20, "valence_top_at": "zone-boundary point k = (0.5, 0.5, 0.5)", "distance_to_the_next_valence_band_eV": 0.02}, "ground_state": {"method": "r²SCAN", "program": "dft", "energy_above_hull_meV_per_atom": 44, "magnetic_order": "none"}, "run_times": {"this_property": ["r²SCAN single point with band energies, 5 runs (18 atoms, 32 k-points): from 12 s (bands at 74 k-points) to 30 s (bands at 320 k-points) on 16 vCPUs (AMD EPYC), summing to 1.8 min.", "BoltzTraP2, band interpolation and Boltzmann transport (18 atoms, 9 bands, 592 irreducible k-points): 7 s on 4 vCPUs (Intel Xeon).", "Together these used 29 vCPU-minutes."]}}